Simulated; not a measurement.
{"formula": "RhPdSb", "space_group": "P4/nmm", "property": "band gap", "method": {"name": "HSE06, without phonons or spin–orbit coupling, but for the values that name the coupling", "program": "dft", "known_error": "In our tests HSE06 closed several narrow gaps, of up to 0.3 eV, and an optical one of 0.75 eV. A zero can also be false where the real crystal has a lower symmetry."}, "structure": {"origin_choice": 2, "cell": {"a": 4.029, "c": 6.494}, "sites": [["Rh", "2a", 0.75, 0.25, 0], ["Pd", "2c", 0.25, 0.25, 0.3447], ["Sb", "2c", 0.25, 0.25, 0.7449]], "relaxed_in": "r²SCAN", "starting_structure": "a calculated one from the Open Quantum Materials Database"}, "values": {"band_gap_eV": 0.0, "band_gap_with_spin_orbit_eV": 0.0}, "ground_state": {"method": "r²SCAN", "program": "dft", "energy_above_hull_meV_per_atom": 0, "band_gap_eV": 0.0, "band_gap_with_spin_orbit_eV": 0.0, "magnetic_order": "none"}, "notes_on_the_results": {"notes": ["When HSE06 is made self-consistent with spin–orbit coupling, there is still no gap."]}, "run_times": {"this_property": ["HSE06 single point with band energies (6 atoms, 245 k-points, bands at 5 k-points): 43 s on 16 vCPUs (AMD EPYC).", "r²SCAN+SOC single point with band energies (6 atoms, 256 k-points, with a search for the band edges over many further k-points): 8 s on 16 vCPUs (AMD EPYC).", "HSE06+SOC single point with band energies (6 atoms, 245 k-points, bands at 3 k-points): 6.5 min on 16 vCPUs (AMD EPYC).", "Together these used 2.0 vCPU-hours."]}}